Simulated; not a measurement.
{"material": "amorphous Ba₀.₈Be₀.₂O₁ on GaN", "family": "amorphous insulators on GaN and silicon carbide", "design": {"channel": "GaN", "host": "Ba", "guest": "Be", "share": 0.2, "nitrogen": 0}, "what": "band alignment of amorphous Ba₀.₈Be₀.₂O₁ on GaN(0001)", "method": "The line-up is the mean of 10 stacks in r²SCAN, and the insulator's edges are the median of 6 vibrating cells in dielectric-dependent PBE0. All were quenched with the learned potential PET-MAD. The channel's edges are HSE06's, with spin–orbit coupling. The code is our DFT code, but for the channel's lattice and spin–orbit shift and the permittivity, which are VASP's. The interfaces are abrupt, with no interlayer. A stack has a gap if r²SCAN gives it over 0.3 eV at its one k-point. The others are averaged in, and the barriers are unsound if they are the majority. VASP is version 6.6.1, in our patched build r9 for the channel, and our patched build r10 for the permittivity. Stacks and cells of the glass are tested by their structures, with limits of our own, and those that fail are left out of the means. A stack fails if no chain of bonds leads through its insulator, if it holds a molecule of N₂, or if it partly crystallised. A cell of the glass fails for either of the last two reasons, and also counts as partly crystallised if neighbouring cations' bond-order vectors q₆ overlap by over 0.5 on average. One with a bond between two anions is also run in r²SCAN on 2×2×2 k-points, and fails unless it has a gap of at least 0.5 eV there. Any that fail several tests are counted under only one. The method's own check against measurements was made without these tests. PET-MAD gives forces in two ways, as the gradient of its energy and by a quicker direct prediction, which needn't agree with it. The glass alone was quenched with the gradient. The stacks, and the glasses in the method's own check against measurements, were quenched with the direct forces. On average, the middles of the stacks' films are 84% as dense as the glass. The optical permittivity is from r²SCAN in VASP.", "check_against_measurements": {"summary": "Barriers for holes were compared with 18 photoemission values from three groups, mostly of simple oxides on GaN. A change of insulator within one group's values was 0.63 eV off, against 1.03 eV for predicting no change, but among the metal oxides alone it was hardly better than predicting no change. Barriers for electrons failed the same check (1.6 eV off, no better than no change), and oxynitrides, the interface's own dipole and the other properties are unchecked.", "properties": {"barrier for holes": {"bar": "missed, with an error in a change of 0.63 eV, where 0.5 was allowed and predicting no change gives 1.03", "least_change_taken_as_resolved": "0.65 eV"}}, "failed": {"barrier for electrons": "an error in a change of 1.63 eV, against a bar of 0.50 and 1.60 for predicting no change"}}, "known_limit": "Against 12 measured cases on GaN and SiC, ten of this method's conduction edges were within about 0.8 eV, as often high as low. MgO's was about 3 eV too low, and that of an oxide of Al and Ti 1.5 eV too high. So a change in the barrier for electrons between insulators was no better than predicting none.", "caveats": ["By our own rule, a cell is partly crystallised if its cations' strongest Bragg peak is over half a perfect crystal's. Glassy ones have 0.15 to 0.4 of it, and some lie between.", "The hybrid's gaps of these glasses can miss those of real films by about 2 eV either way. Silica's is 9.9 eV against a measured 8.9 (Afanas'ev and Stesmans, 2000), and MgO's barriers on GaN are 2.3 eV for holes and 0.1 for electrons, against a measured 1.2 and 2.8 (Supardan and colleagues, 2019)."], "percent_of_stacks_with_a_gap": 90.0, "channel_gap_ev": 3.154, "values": {"electron_barrier_ev": 1.015, "hole_barrier_ev": -0.112, "insulator_gap_ev": 4.057, "density_g_cm3": 4.973, "optical_permittivity": 3.482}, "standard_errors_of_sampling": {"electron_barrier_ev": 0.205, "hole_barrier_ev": 0.125, "insulator_gap_ev": 0.17, "density_g_cm3": 0.08, "optical_permittivity": 0.046}, "tests_of_the_structures": {"stacks": {"calculated": 10, "passed": 10}, "cells_of_the_glass": {"calculated": 6, "passed": 6}}, "definitions": "The barrier for holes is the channel's valence edge less the insulator's, and that for electrons is the insulator's conduction edge less the channel's. By our own rule, the glass's valence edge passes over one filled level for every 20 anions, which in oxides usually puts it 0.2 to 0.7 eV under the highest, and with nitrogen can put it further. Its conduction edge passes over up to as many empty levels that are spread over fewer than ten atoms.", "run_times": ["r²SCAN and HSE06 on the channel's crystal in our DFT code (4 atoms): 11 s on 16 vCPUs (Intel Xeon).", "melt and quench of the insulator on the channel with PET-MAD, 10 runs (277 atoms): 682 to 1,529 s each on 16 vCPUs (AMD EPYC, Intel Xeon).", "r²SCAN relaxation of the stack in our DFT code, 10 runs (367 atoms): 481 to 1,798 s each on 16 vCPUs (AMD EPYC, Intel Xeon).", "melt, quench and vibrations of the glass with PET-MAD, on its energy's gradient, 6 runs (100 atoms): 2,608 to 2,852 s each on 4 vCPUs (AMD EPYC).", "r²SCAN relaxation of the glass in our DFT code, 6 runs (100 atoms): 169 to 615 s each on 16 vCPUs (AMD EPYC).", "levels of the glass in our DFT code, once with HSE06 and twice with dielectric-dependent PBE0, 6 runs (100 atoms): 311 to 388 s each on 16 vCPUs (AMD EPYC)."]}